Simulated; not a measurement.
{"step": "Si–H–Si → Si–Si + H on a nearby anion, in a cell of charge +1", "site": "a vacancy of O", "place": "1.1 Å into the amorphous SiO₂ from interface 2, the N face, (000-1), of GaN under SiO₂", "stack": "SiO₂ on the polar faces of GaN", "series": ["the reactions of one O vacancy (at O246, a vacancy of O) in a stack of SiO₂ on the polar faces of GaN, by the reagent", "the step Si–H–Si → Si–Si + H on a nearby anion, in a cell of charge +1, at the O vacancy of amorphous SiO₂ in a stack of SiO₂ on the polar faces of GaN, by its depth at interface 2, the N face, (000-1), of GaN under SiO₂"], "model": "The clean cell has 266 atoms and is 11.5 × 11.5 Å in the plane. It repeats 12 Å of GaN and 13 Å of amorphous SiO₂, with no vacuum. In the plane the GaN has r²SCAN's lattice constant (a = 3.184 Å). The film is one small, fully bonded network of about 2.3 g/cm³, which stands in for the glass. Interface 1 has 12 Ga–O bonds to the film. Interface 2 has seven N–Si and four N–Ga bonds to the film, with four Ga atoms in the film beside it. Both faces' bonding was chosen by counting electrons, to fill every bond and to offset the crystal's polarisation. The cell has one threefold Ga atom and three threefold O atoms. The cell is one of 48 networks that were annealed by switching bonds under a model of springs, with six H atoms on chosen sorts of site. The learned potential PET-MAD relaxed the lowest, and r²SCAN chose among eight for a low energy, a clean gap, a small field in the channel and a usual density. The cell was aged until 47 anneals and pushes with PET-MAD proposed nothing that r²SCAN put 0.01 eV lower. r²SCAN then relaxed its atoms and its period. A real interface has many local structures, and this is only one.", "method": "Plane-wave PAW DFT in our DFT code, with waves that fade out about a cutoff of 510 eV and end at 561, the one k-point (¼, ¼, ¼) and 0.01 eV of Gaussian smearing. A model of springs sketched routes for this step, with its possible partners and the sides from which they meet. A learned potential followed those, and proposed 3 routes. The meta-GGA r²SCAN took a single point at each one's top, and relaxed the ends of the lowest 1, with all atoms free in a fixed lattice. It ran a climbing-image nudged elastic band of five inner images on 1 of them. The screened hybrid HSE06 then relaxed that route's ends and band again. The values in the double range-separated hybrid HISS are single points on HSE06's structures. A charge's periodic images are removed by this study's own solution of Komsa and Pasquarello's model for layered dielectrics. A band edge is the bulk's in the same functional, lined up by the potential in its layer. Every functional's start, top and end were solved with a search for lower electronic states. This is one step at one site of one model, and another mechanism can be lower. The energies have no vibrations, tunnelling or temperature.", "known_errors": "Against 10 measured activation energies of H₂'s reaction with dangling bonds and of the H's loss, with zero-point terms, HSE06 was 0.35 eV off on average (16% of their size). That missed our marks, but beat predicting no change between like cases. The others' mean misses were: HISS 0.36 eV (17%), r²SCAN 0.39 eV (18%). At the Si and Ge of a channel, its barriers counted from H₂ in the gas were on average 0.33 eV too low (21%), and its energies to free an H atom 0.48 eV too high (18%). Some of the measured barriers count from H₂ dissolved in the oxide, which could move that first error by 0.1 eV (6%) either way. Those are all in Si, SiGe, SiC or SiO₂, and no other material's, passivant's or step's energy was checked. In 162 cases drawn at random, a wider search from another seed found a top over 0.1 eV lower in r²SCAN for 11, by up to 1.05 eV (65% of its barrier). In 124 cases, VASP's r²SCAN barrier on the same structures differed by 0.01 eV on average (0.9%).", "conventions": "The reaction energy is the end's less the start's. Each is this route's own local minimum, with the reactants or the products side by side, and their lowest form can lie well under it. Atoms keep their numbers in the clean stack, but for added ones and the site's own H, which follow those, and z runs across the layers. Each near atom is given in one periodic image, so a bond may cross the cell's edge. An IAO charge is an atom's charge in our DFT code's intrinsic atomic orbitals. This thin cell's gap is wider than the bulk's, so it can hold a carrier on atoms that it would leave in a thick layer.", "bonds_in_HSE06": {"broken": ["Si206–H267", "Si209–H267"], "formed": ["O170–H267", "Si206–Si209"]}, "barrier_eV": {"HSE06": 1.9, "HISS": 2.1, "r²SCAN": 1.92}, "reverse_barrier_eV": {"HSE06": 2.2, "HISS": 2.33, "r²SCAN": 2.06}, "reaction_energy_eV": {"HSE06": -0.3, "HISS": -0.24, "r²SCAN": -0.14}, "agreement_of_the_functionals": {"spread_of_the_barrier": "0.20 eV, or 11% of HSE06's barrier", "all_give_the_reaction_energy_one_sign": true}, "paths": {"HSE06": {"distance_along_it_angstrom": [0.0, 0.69, 1.49, 2.24, 2.98, 3.81, 4.39], "uncorrected_energy_eV": [0.0, 0.36, 1.89, 0.45, 0.06, -0.21, -0.33], "lengths_angstrom": {"O170–H267": [2.36, 2.08, 1.31, 0.97, 0.97, 0.97, 0.98], "Si206–Si209": [2.97, 2.98, 2.7, 2.44, 2.38, 2.37, 2.38], "Si206–H267": [1.59, 1.53, 1.78, 2.33, 3.01, 3.62, 3.86], "Si209–H267": [1.65, 1.64, 1.62, 2.02, 2.23, 2.32, 2.33], "O251–H267": [2.61, 2.27, 2.01, 2.03, 2.67, 3.36, 3.63]}}, "r²SCAN": {"distance_along_it_angstrom": [0.0, 0.67, 1.49, 2.16, 2.89, 3.72, 4.39], "uncorrected_energy_eV": [0.0, 0.35, 1.92, 0.72, 0.26, -0.01, -0.16], "lengths_angstrom": {"O170–H267": [2.37, 2.1, 1.31, 0.97, 0.97, 0.97, 0.98], "Si206–Si209": [2.98, 2.98, 2.69, 2.46, 2.38, 2.38, 2.38], "Si206–H267": [1.58, 1.55, 1.79, 2.28, 2.95, 3.58, 3.87], "Si209–H267": [1.65, 1.64, 1.63, 1.99, 2.23, 2.32, 2.33], "O251–H267": [2.6, 2.28, 2.02, 2.02, 2.6, 3.31, 3.64]}}}, "hydrogen's_vibrations_in_r²SCAN": {"moving_atoms_with_all_others_held": ["H267"], "harmonic_modes_per_cm": {"start": [837, 1188, 1951], "top": ["1319i", 921, 1908], "end": [651, 1048, 3373]}, "zero_point_energy_to_add_eV": {"barrier": {"H": -0.071, "D": -0.05}, "reverse_barrier": {"H": -0.139, "D": -0.098}, "reaction_energy": {"H": 0.068, "D": 0.048}}}, "rates": {"about": "Estimates as (kT/h) exp(−barrier/kT), with any zero-point term above, and with no entropy or tunnelling. They are for atoms that already lie as at that end, so the supply of a reactant isn't in them. A barrier under 0.15 eV has none, nor has a path with no top between its ends, or an end that is held or that lies over a dip. The isotope ratio is from the harmonic partition functions of the modes above. An error of 0.1 eV is a factor of 18 at 125 °C, and of 6 at 400 °C.", "forward at 125 °C": {"log10_per_second": {"HSE06": -10.2, "HISS": -12.8, "r²SCAN": -10.5}, "spread_in_decades": 2.6, "rate_over_that_with_D_for_every_moving_H": 1.9}, "forward at 400 °C": {"log10_per_second": {"HSE06": -0.5, "HISS": -2.0, "r²SCAN": -0.7}, "spread_in_decades": 1.5, "rate_over_that_with_D_for_every_moving_H": 1.6}, "reverse at 125 °C": {"log10_per_second": {"HSE06": -13.2, "HISS": -14.8, "r²SCAN": -11.4}, "spread_in_decades": 3.4, "rate_over_that_with_D_for_every_moving_H": 3.6}, "reverse at 400 °C": {"log10_per_second": {"HSE06": -2.3, "HISS": -3.3, "r²SCAN": -1.2}, "spread_in_decades": 2.1, "rate_over_that_with_D_for_every_moving_H": 2.3}}, "electrons_in_HSE06": {"gap of GaN, eV": 3.21, "start": {"iao_charges": {"H267": -0.21, "Si206": 1.6, "Si209": 1.61, "O251": -0.85}}, "top": {"iao_charges": {"H267": 0.19, "Si206": 1.31, "Si209": 1.48, "O251": -0.88}, "localised orbitals over the valence edge of GaN": [{"eV": -0.55, "spin": "both", "filling": 1.0, "largest_shares": {"O170": 0.13, "H267": 0.09, "Si206": 0.06, "O160": 0.05}}]}, "end": {"iao_charges": {"H267": 0.43, "Si206": 1.3, "Si209": 1.27, "O251": -0.86}}}, "ends_in_HSE06": {"start": [{"atom": "H267", "bonds_angstrom": {"Si206": 1.587, "Si209": 1.647}, "bond_angles_degrees": [133.7]}, {"atom": "Si206", "bonds_angstrom": {"O160": 1.546, "H267": 1.587, "O251": 1.622, "N11": 1.731}, "bond_angles_degrees": [95.7, 101.3, 108.4, 109.0, 116.1, 123.0]}, {"atom": "Si209", "bonds_angstrom": {"O170": 1.556, "O162": 1.558, "H267": 1.647, "N5": 1.745}, "bond_angles_degrees": [95.1, 98.0, 106.8, 112.1, 119.0, 120.2]}, {"atom": "O251", "bonds_angstrom": {"Si206": 1.622, "Si192": 1.669}, "bond_angles_degrees": [114.4]}], "end": [{"atom": "H267", "bonds_angstrom": {"O170": 0.976}}, {"atom": "Si206", "bonds_angstrom": {"O160": 1.567, "O251": 1.671, "N11": 1.774, "Si209": 2.377}, "bond_angles_degrees": [100.7, 102.5, 104.5, 109.1, 116.9, 121.2]}, {"atom": "Si209", "bonds_angstrom": {"O162": 1.581, "O170": 1.695, "N5": 1.779, "Si206": 2.377}, "bond_angles_degrees": [91.8, 101.1, 104.9, 107.7, 114.9, 136.0]}, {"atom": "O251", "bonds_angstrom": {"Si192": 1.667, "Si206": 1.671}, "bond_angles_degrees": [120.2]}]}, "near_atoms_in_HSE06_angstrom": {"start": {"H267": [-0.7, 0.89, 0.63], "O170": [-0.12, -1.35, 0.13], "Si209": [-1.31, -0.63, 0.82], "Si206": [0.73, 1.53, 0.87], "O251": [1.87, 0.49, 0.37], "Ga169": [1.51, -2.0, 0.66], "O162": [-2.72, -0.63, 0.17], "O160": [0.42, 2.86, 0.13], "N5": [-1.4, -0.64, 2.57], "N11": [0.78, 1.62, 2.6], "Ga23": [0.38, -0.2, 3.28], "N8": [1.61, -1.51, 2.62], "O249": [-1.97, 2.68, -0.82], "Si192": [3.43, 0.99, 0.67], "O172": [3.28, -1.6, 0.36], "O171": [0.86, -3.71, 0.27], "Si179": [-2.94, 2.69, 0.49], "N6": [-2.35, 2.44, 2.28], "O255": [3.09, 2.56, 0.56], "Ga21": [-2.78, 0.68, 3.16], "Ga24": [-0.59, 2.96, 3.11], "O244": [-1.17, -3.86, -1.64], "Ga18": [-1.87, -2.41, 3.32], "Si186": [-0.32, -4.54, -0.48], "N13": [3.83, 0.82, 2.4], "Ga157": [0.43, 4.63, 0.53], "O253": [4.55, 0.71, -0.45], "Ga27": [2.59, 2.16, 3.25]}, "top, those over 0.1 Å from the start": {"H267": [0.0, 0.0, 0.0], "O170": [-0.14, -1.31, 0.02], "Si209": [-1.29, -0.49, 0.86], "Si206": [0.61, 1.43, 0.87], "O162": [-2.69, -0.52, 0.19], "O160": [0.36, 2.81, 0.2]}, "end, those over 0.1 Å from the start": {"H267": [-0.65, -1.99, -0.63], "O170": [-0.22, -1.36, -0.02], "Si209": [-1.2, -0.28, 0.84], "Si206": [0.53, 1.36, 0.89], "O162": [-2.63, -0.4, 0.17], "O160": [0.35, 2.75, 0.2], "Ga157": [0.41, 4.52, 0.52]}}, "run_times": ["r²SCAN relaxation in our DFT code (266 atoms): 59 s on 16 vCPUs (AMD EPYC).", "r²SCAN single point with a search for lower states in our DFT code, 4 runs (266 atoms): 175 to 318 s each on 16 vCPUs (AMD EPYC, Intel Xeon).", "sketches of the reaction's routes from a model of springs: 4 s on 2 vCPUs (AMD EPYC).", "searches for saddles and their ends with a learned potential, and not DFT (266 atoms): 38 s on one shared H100.", "r²SCAN single point in our DFT code, 3 runs (266 atoms): 85 to 300 s each on 16 vCPUs (Intel Xeon).", "r²SCAN relaxation of a reaction's end in our DFT code, 2 runs (266 atoms): 97 to 199 s each on 16 vCPUs (AMD EPYC, Intel Xeon).", "r²SCAN elastic band in our DFT code (266 atoms): 821 s on 16 vCPUs (AMD EPYC).", "HSE06 relaxation in our DFT code (266 atoms): 371 s on 16 vCPUs (AMD EPYC).", "HSE06 single point with a search for lower states in our DFT code (266 atoms): 41 s on one H200.", "HSE06 relaxation of a reaction's end in our DFT code, 2 runs (266 atoms): 428 to 973 s each on 16 vCPUs (Intel Xeon).", "HSE06 elastic band in our DFT code (266 atoms): 2,705 s on 32 vCPUs (AMD EPYC).", "HSE06 single point with a search for lower states in our DFT code, 3 runs (266 atoms): 814 to 1,426 s each on 32 vCPUs (AMD EPYC, Intel Xeon).", "HISS single point with a search for lower states in our DFT code, 3 runs (266 atoms): 953 to 1,377 s each on 32 vCPUs (AMD EPYC, Intel Xeon).", "HISS single point with a search for lower states in our DFT code (266 atoms): 93 s on one H200.", "r²SCAN displacements of hydrogen in our DFT code, 3 runs (266 atoms): 236 to 1,272 s each on 16 vCPUs (AMD EPYC, Intel Xeon)."]}